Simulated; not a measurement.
{"formula": "NbV2Pd6", "space_group": "C2/m", "property": "electric field gradients and quadrupole couplings", "method": {"name": "r²SCAN", "program": "our DFT code", "known_error": "In our tests on 74 crystals, none a known magnet or with a U, 83 quadrupole couplings lay typically 10% from the measured ones, but small ones can be far off, and in four salts with nearly degenerate d orbitals Fe's Mössbauer splittings were mostly 1.6 to 3 times too large."}, "notes": ["The gradients are for atoms at rest. Vzz is the tensor's principal value of largest size. A coupling is the size of eQVzz/h, for the isotope's tabulated quadrupole moment Q (Stone, IAEA, INDC(NDS)-0833, 2021). A site's number counts its element's sites in the structure's order.", "The gradients are those of the magnetic state, whose order, uneven filling of the orbitals or slight distortion can give a site a gradient or an asymmetry that the structure's symmetry forbids. Where it makes a site's atoms differ, the largest is given. An NQR line leaves out the hyperfine field of that order, which would split it.", "The remaining notes are on the crystal's structure and ground state.", "r²SCAN can give a metal moments that are too large, or that the real one lacks, and can choose the wrong order."], "caution": "Some of these results are doubtful; see the notes after them.", "values": {"sites": {"Nb": {"Vzz_1e21_V_per_m2": 5.01, "asymmetry": 0.42, "Vzz_axis": "along b", "isotope": "93Nb", "quadrupole_coupling_size_MHz": 38.8, "highest_NQR_line_MHz": 6.37}, "V": {"Vzz_1e21_V_per_m2": 3.28, "asymmetry": 0.51, "isotope": "51V", "quadrupole_coupling_size_MHz": 4.12, "highest_NQR_line_MHz": 0.86}, "Pd1": {"Vzz_1e21_V_per_m2": -4.41, "asymmetry": 0.74, "isotope": "105Pd", "quadrupole_coupling_size_MHz": 70.4, "highest_NQR_line_MHz": 19.4}, "Pd2": {"Vzz_1e21_V_per_m2": 7.34, "asymmetry": 0.34, "isotope": "105Pd", "quadrupole_coupling_size_MHz": 117, "highest_NQR_line_MHz": 34.4}}}, "structure": {"cell": {"a": 4.786, "b": 13.797, "c": 4.734, "beta": 119.4}, "sites": [["Nb", "2a", 0, 0, 0], ["V", "4h", 0, 0.1683, 0.5], ["Pd", "4i", 0.3227, 0, 0.6621], ["Pd", "8j", 0.1653, 0.333, 0.8353]], "relaxed_in": "r²SCAN", "starting_structure": "a calculated one from the Alexandria database"}, "ground_state": {"method": "r²SCAN", "program": "our DFT code", "energy_above_hull_meV_per_atom": 63, "magnetic_order": "antiferromagnetic"}, "notes_on_the_results": {"notes": ["By Löwdin's projections, Nb's d orbitals hold 4.13 electrons, and dxy + dx²−y² − (dxz + dyz)/2 − dz² is +0.10, with z along the axis of Vzz. These counts move charge from anions to cations, so they compare only between sites with like neighbours, and to about 0.03 electron. A positive imbalance makes Vzz more positive, but uneven p orbitals, which aren't counted, often outweigh it.", "The gradient at Pd1 and Pd2 is what is left of large parts that cancel. In our repeats of gradients over 0.3 × 10²¹ V/m² that passed our other checks, our DFT code's and VASP's sizes differed by over a quarter at 3 of 36 sites of Pd and 12 of 55 of Pt.", "At V, Pd1 and Pd2, a coarser mesh of k-points may change the gradient by up to a quarter, or by 0.04 × 10²¹ V/m² where it is small."]}, "run_times": {"this_property": ["Our DFT code, r²SCAN single point with electric field gradients, 2 runs (18 atoms, spin-polarised): 2.1 min (324 k-points) and 4.0 min (728 k-points) on 16 vCPUs (AMD EPYC).", "Our DFT code, r²SCAN single point (18 atoms, 324 k-points, spin-polarised): 2.4 min on 16 vCPUs (AMD EPYC).", "Together these used 2.3 vCPU-hours."]}}